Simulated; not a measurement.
{"formula": "Hf2Be17", "space_group": "R-3m", "property": "optical response and colour of a metal", "method": {"name": "r²SCAN", "program": "dft", "known_error": "In our tests on 21 metals, its reflectance near 633 nm missed the measured one by 4 percentage points in the median, but by 19 to 28 in copper, TiN and AuAl₂, and in an earlier test by 38 in VN."}, "notes": ["The spectrum is that of independent particles, without local fields or spin–orbit coupling. The free electrons' damping isn't calculated, but taken as 0.1 eV. The transitions between bands are smeared by 0.1 eV, and their lifetimes, which would smooth peaks and dips, are left out.", "A reflectance is a flat surface's at normal incidence, and the colour is that of its mirror reflection in daylight. They and ε are means over polarisations. The film is free-standing and has that mean ε, and the sunlight is AM1.5G. The sphere is far smaller than the wavelength, and a value for a range is a mean over photon energy.", "The lowest plasmon is taken as the first energy at which ε₁ rises through zero with an ε₂ under 2, or under 5 if that zero is sharp. The strongest peak of energy loss can lie far higher. Over 8 eV ε₁ often grazes zero, so the plasmon can be many eV wide, and another zero could have counted. Its energy hasn't been tested against measurement."], "structure": {"cell": {"a": 7.466, "c": 10.897}, "sites": [["Hf", "6c", 0, 0, 0.3378], ["Be", "6c", 0, 0, 0.0969], ["Be", "9d", 0.5, 0, 0.5], ["Be", "18f", 0.2886, 0, 0], ["Be", "18h", 0.1656, 0.8344, 0.4906]], "relaxed_in": "r²SCAN", "starting_structure": "a calculated one from the Materials Project"}, "values": {"unscreened_plasma_energy_of_free_electrons_eV": 4.28, "polarisation_of_plasmon_and_onset": "none, as they are those of the mean ε", "lowest_plasmon_eV": 19.14, "interband_onset_eV": null, "reflectance_percent": {"450 nm": 47, "550 nm": 50, "633 nm": 53, "650 nm": 53}, "permittivity_at_633_nm": {"ε1": 1.7, "ε2": 21}, "interband_ε2": {"0.5 eV": 49, "0.75 eV": 35, "1 eV": 27, "1.25 eV": 25, "1.5 eV": 23, "2 eV": 20, "3 eV": 16, "5 eV": 12}, "colour_CIELAB": {"L*": 77, "a*": 0, "b*": 3, "C*": 3}, "sunlight_absorbed_by_an_opaque_piece_percent": 44, "daylight_through_a_10_nm_film_percent": 24, "width_of_hyperbolic_range_eV": 0.0, "absorption_of_a_small_sphere_in_water_um2_per_um3": {"400 to 700 nm": 14, "700 to 1350 nm": 5.9}, "mean_interband_ε2_from_800_to_2500_nm": 30}, "ground_state": {"method": "r²SCAN", "program": "dft", "energy_above_hull_meV_per_atom": 0, "magnetic_order": "none"}, "notes_on_the_results": {"notes": ["The mean ε₁ first rises through zero at 1.23 eV, but with an ε₂ of 26 that is too damped to count as a plasmon. The lowest zero that is sharp, or has little loss, is the plasmon at 19.14 eV.", "The mean ε₂ of the transitions between bands is already over 1 at 0.3 eV, the lowest energy that is looked at, so no onset is given. A clear window, in which it stays under 1 just above the plasmon, is looked for only where the plasmon lies under 5 eV.", "At 633 nm, depending on the polarisation, it reflects 52% across c and 55% along c, a contrast of 3 points.", "The absorption of a small sphere of it in water has no strong, clear peak between 0.5 and 5 eV, but rises to 42 μm² per μm³ by 5 eV. The sphere's plasmon needs ε₁ near −3.5 and a small ε₂.", "From 3.07 eV to 3.80 eV, ε₁ is negative for one polarisation and positive for another, and that is the widest of several such stretches. But to count as hyperbolic it has to be larger in size than ε₂ in both, and no such range is 0.05 eV wide. Within that stretch it comes nearest at 3.28 eV, where ε is −2.2 + 14i across c and 1.9 + 14i along c."]}, "run_times": {"this_property": ["r²SCAN single point with independent-particle optics (19 atoms, 400 k-points, 71 empty bands): 78 min on 4 vCPUs (AMD EPYC)."]}}